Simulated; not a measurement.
{"formula": "Zn2MoO4(SeO3)", "space_group": "P2_1", "property": "relaxed structure and ground state", "method": {"name": "r²SCAN+rVV10", "program": "dft", "in_general": "The crystal is relaxed with density functional theory in a plane-wave PAW code, using r²SCAN+rVV10, with spin. That is r²SCAN, a meta-GGA functional, with the nonlocal rVV10 term for dispersion forces. DFT starts from a learned potential's guess (PET-MAD or PET-OMat) where that lies near the starting structure, and from the starting structure too where the guess goes far. A few collinear magnetic orders are tried wherever a moment survives, and the relaxation keeps the starting symmetry unless such an order lowers it. All this is at 0 K, for perfectly ordered crystals, without zero-point energy, spin–orbit coupling or a Hubbard U."}, "structure": {"cell": {"a": 5.142, "b": 8.162, "c": 7.146, "beta": 98.09}, "sites": [["Zn", "2a", 0.0305, 0, 0.2732], ["Zn", "2a", 0.4435, 0.1828, 0.9928], ["Mo", "2a", 0.4312, 0.6674, 0.4857], ["Se", "2a", 0.0415, 0.8849, 0.8807], ["O", "2a", 0.1662, 0.3475, 0.9545], ["O", "2a", 0.2023, 0.7007, 0.8714], ["O", "2a", 0.2331, 0.5073, 0.5523], ["O", "2a", 0.2451, 0.8482, 0.4563], ["O", "2a", 0.2658, 0.9764, 0.0496], ["O", "2a", 0.2923, 0.1918, 0.3346], ["O", "2a", 0.4729, 0.1153, 0.7344]], "relaxed_in": "r²SCAN+rVV10", "starting_structure": "a measured one from the Crystallography Open Database", "before_relaxation": {"space_group": "P2_1", "cell": {"a": 5.181, "b": 8.324, "c": 7.154, "beta": 98.41}, "sites": [["Zn", "2a", 0.0326, 0, 0.2727], ["Zn", "2a", 0.4387, 0.1808, 0.9939], ["Mo", "2a", 0.4259, 0.6681, 0.4849], ["Se", "2a", 0.0429, 0.8792, 0.8822], ["O", "2a", 0.1622, 0.3446, 0.9532], ["O", "2a", 0.2018, 0.6987, 0.8757], ["O", "2a", 0.2207, 0.5145, 0.5447], ["O", "2a", 0.2507, 0.8475, 0.4551], ["O", "2a", 0.2667, 0.9731, 0.0444], ["O", "2a", 0.304, 0.1872, 0.3297], ["O", "2a", 0.4735, 0.1173, 0.7305]]}}, "values": {"volume_Å3_per_atom": 13.5, "density_g_per_cm3": 4.67, "formation_energy_eV_per_atom": -1.649, "cohesive_energy_eV_per_atom": 4.56, "band_gap_eV": 4.08, "least_direct_gap_eV": 4.08, "magnetic_order": "none"}, "measured": ["Measured at 293 K: a = 5.181 Å, b = 8.324 Å, c = 7.154 Å and β = 98.41° (Nguyen et al., Inorganic Chemistry, 2011; COD 4325286). The relaxed volume is 2.7% smaller. In the measured cell, the relaxed fractional coordinates put every atom within 0.11 Å of its measured place."], "notes_on_the_results": {"notes": ["Relaxed Zn₂MoO₄(SeO₃): space group P2_1, 22 atoms in the primitive cell, 13.50 Å³ per atom, 4.67 g/cm³", "Neighbours: Zn1 has 6 O at 1.97 to 2.20 Å. Zn2 has 5 O (3 at 1.95, 1 at 1.99 and 1 at 2.67 Å) [1 more O at 2.86 Å]. Mo has 4 O (2 at 1.76, 1 at 1.77 and 1 at 1.79 Å) [MoO₄ tetrahedron]. Se has 3 O (2 at 1.72 and 1 at 1.73 Å) [SeO₃ trigonal pyramid]. O1 and O5 have 1 Se at 1.72 to 1.73 Å and 2 Zn at 1.95 to 2.18 Å. O2 has 1 Se at 1.72 Å and 2 Zn at 1.95 and 2.20 Å. O3, O4 and O7 have 1 Mo at 1.76 to 1.77 Å and 1 Zn at 1.95 to 2.01 Å (Mo–O–Zn 132 to 147°). O6 has 1 Mo at 1.79 Å and 2 Zn at 2.07 and 2.67 Å. The shortest Zn–Mo distance is 3.34 Å and Zn–Zn 3.46 Å.", "Formation energy: −1.649 eV per atom, from hcp Zn (space group P6_3/mmc), bcc Mo (space group Im-3m), trigonal Se (space group P3_121) and O₂ molecules.", "Magnetism: no moments survive from a start with parallel spins.", "Band gap (r²SCAN+rVV10): 4.08 eV, direct, at Γ."]}, "run_times": {"this_calculation": ["The learned potential PET-MAD, first guess at the structure, which DFT may not use (22 atoms): 18 s on 4 vCPUs (AMD EPYC).", "r²SCAN+rVV10 single point, 2 runs (22 atoms): 11 s (144 k-points) and 17 s (36 k-points, spin-polarised) on 16 vCPUs (AMD EPYC).", "r²SCAN+rVV10 relaxation (22 atoms, 36 k-points, 7 steps): 34 s on 16 vCPUs (AMD EPYC).", "r²SCAN+rVV10 single point with band energies, 2 runs (22 atoms, 36 k-points): 8 s (bands at 22 k-points) and 17 s (bands at 94 k-points) on 16 vCPUs (AMD EPYC).", "Together these used 24 vCPU-minutes."]}}